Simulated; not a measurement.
{"formula": "Pd2CuSn", "space_group": "Pmmn", "property": "plasma frequency and Fermi velocity", "method": {"name": "r²SCAN", "program": "The DFT code and BoltzTraP2 26.3.1", "known_error": "In our tests on 28 metals, its plasma frequencies missed the measured ones by 13% in the median and were mostly too high, most of all in the magnets Fe and FeSn, at 1.7 and 2.6 times the measured."}, "notes": ["BoltzTraP2 interpolated the bands from 1889 irreducible k-points. The sums over the Fermi surface are at 300 K, without spin–orbit coupling. The plasma frequency is Drude's, unscreened. All electrons are taken to have one mean free path λ, which isn't calculated. Correlations that make electrons heavier are left out."], "structure": {"origin_choice": 2, "cell": {"a": 4.576, "b": 5.754, "c": 4.663}, "sites": [["Pd", "4e", 0.25, 0.0003, 0.2055], ["Cu", "2a", 0.25, 0.25, 0.7099], ["Sn", "2b", 0.25, 0.75, 0.7037]], "relaxed_in": "r²SCAN", "starting_structure": "a calculated one from the Alexandria database"}, "values": {"plasma_frequency_eV": 6.91, "rms_fermi_velocity_1e5_m_per_s": 8.4, "resistivity_times_mean_free_path_1e-16_ohm_m2": 9.58, "lowest_plasma_frequency_eV": 5.43, "highest_plasma_frequency_eV": 7.74, "resistivity_times_mean_free_path_along_best_axis_1e-16_ohm_m2": 7.92, "resistivity_times_mean_free_path_along_worst_axis_1e-16_ohm_m2": 14.1}, "ground_state": {"method": "r²SCAN", "program": "dft", "energy_above_hull_meV_per_atom": 10, "magnetic_order": "none"}, "notes_on_the_results": {"notes": ["The plasma frequency is 7.74 eV along a, 7.34 along c and 5.43 along b, with a root mean square of 6.91. On their own k-mesh, these sums have 0.40 states per eV and atom at the Fermi level.", "The resistivity times λ is 7.92 × 10⁻¹⁶ Ω m² along a, 8.62 along c and 14.1 along b, with a harmonic mean of 9.58."]}, "run_times": {"this_property": ["r²SCAN single point with band energies (8 atoms, 360 k-points, bands at 112 k-points): 25 s on 4 vCPUs (Intel Xeon).", "r²SCAN single point with band energies, 7 runs (8 atoms, 360 k-points): from 10 s (bands at 320 k-points) to 29 s (bands at 945 k-points) on 16 vCPUs, summing to 2.2 min.", "BoltzTraP2, band interpolation and Boltzmann transport, 4 runs (8 atoms, 6 bands): from 21 s (280 irreducible k-points) to 48 s (1,889 irreducible k-points) on 4 vCPUs (AMD EPYC), summing to 1.9 min.", "Together these used 44 vCPU-minutes."]}}